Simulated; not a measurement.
{"formula": "LaGaOS2", "space_group": "Pbcm", "property": "point defect", "of": {"defect": "S on O's site"}, "method": {"name": "HSE06 supercell at one k-point, with the atoms held where r²SCAN left them after a search in PBEsol, and corrected for its size", "program": "VASP 6.6.1, with our DFT code for the band gap and the permittivities, and pydefect 0.10.1 for the correction"}, "notes": ["Charges from +2 to −2 were calculated, in a supercell of 80 atoms whose images lie 11.6 Å apart. There, at one mean-value k-point, away from Γ, VASP relaxed 14 defect structures with PBEsol, and then, with r²SCAN, the best at each charge that the defect held. A relaxation stops, often at its first step in the second functional, once it is predicted to gain under 4 meV more in the first or 8 meV in the second, and that gain is counted. One that runs out of steps may have up to 50 meV left. The size correction (after Kumagai and Oba) uses a static permittivity of 16 to 33 by axis.", "An electron that might trap itself beside it wasn't sought.", "The remaining notes are on the crystal's structure and ground state.", "A real form can lie above another if it is made at high pressure or temperature. DFT can also misrank two forms, as r²SCAN puts rutile above anatase, and hcp Co above bcc.", "The gap in r²SCAN is typically 20 to 30% too narrow, by our tests."], "caution": "Some of these results are doubtful; see the notes after them.", "values": {"stable_charges": null, "transition_levels": null}, "structure": {"cell": {"a": 5.791, "b": 11.51, "c": 5.574}, "sites": [["La", "4d", 0.1501, 0.1075, 0.25], ["Ga", "4d", 0.4815, 0.8351, 0.25], ["O", "4c", 0.3758, 0.25, 0], ["S", "4d", 0.0999, 0.8452, 0.25], ["S", "4d", 0.3427, 0.5096, 0.25]], "relaxed_in": "r²SCAN", "starting_structure": "a calculated one from the Materials Project"}, "ground_state": {"method": "r²SCAN", "program": "our DFT code", "energy_above_hull_meV_per_atom": 13, "magnetic_order": "none"}, "notes_on_the_results": {"notes": ["VASP then ran HSE06 on two of the defect's structures and on the perfect cell, with the atoms held. Those are the states that were stable in r²SCAN or might become so, and the hybrid hasn't tested any other charge. The valence-band top is the perfect cell's highest level, moved by r²SCAN's step from its k-point to the true top, and the gap of 3.0 eV is HSE06's by our DFT code.", "Its levels in HSE06 aren't settled, since the study in r²SCAN, with self-interaction taken out, traps a hole on it, and the hybrid binds it less than that study does, and by under 0.6 eV if at all, on a structure from that study.", "Counting from the valence-band top, the study from r²SCAN's energies, in the same gap, has (+1/0) at 0.39 eV. That study's energy at a charge of +1 isn't plain r²SCAN's, whose self-interaction tends to spread a carrier. The trapped hole's energy is taken from its orbital, as calculated in the same structure without that carrier. Not all of that study's levels are settled.", "These further numbers aren't settled. By HSE06's own states, at +1 and 0, (+1/0) lies 0.24 eV above the valence-band top.", "The remaining notes are on the crystal's structure and ground state.", "The crystal lies 13 meV per atom above another structure of this formula, one built by analogy with a form of LaGaOSe₂, in space group Pca2_1."], "on_the_method": {"known_error": "This sort of defect wasn't checked systematically, but donors' levels deeper than 0.1 eV were 0.3 eV from measured ones on average, and anion vacancies' 0.5 eV."}}, "run_times": {"this_property": ["Our DFT code, r²SCAN single point (20 atoms, 24 k-points): 19 s on 4 vCPUs (Intel Xeon).", "Our DFT code, HSE06 single point with band energies (20 atoms, 24 k-points, bands at 3 k-points): 2.1 min on 16 vCPUs (AMD EPYC).", "Our DFT code, r²SCAN single point with band energies (20 atoms, 64 k-points, bands at 4 k-points): 35 s on 4 vCPUs (Intel Xeon).", "Our DFT code, r²SCAN DFPT Γ-point phonons, permittivity and Born charges with their ground state (20 atoms, 48 k-points, further k-points of its own for the field's response): 75 s on 16 vCPUs (AMD EPYC).", "pydefect, finite-size charge corrections, 20 runs: 2 to 7 s each on 4 vCPUs, summing to 61 s.", "Its runs, timed or not, include those on the perfect crystal, and the semilocal search for the defect's structures."]}}